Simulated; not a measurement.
{"formula": "W2O2(PO4)(P2O7)", "space_group": "P2_1/c", "property": "band gap", "method": {"name": "HSE06, without phonons or spin–orbit coupling", "program": "dft", "known_error": "In our one test on a magnet of a 4d or 5d metal HSE06's gap was about 2 eV wider than the measured one, and in 44 magnetic insulators of 3d metals it missed by 0.7 eV on average."}, "notes": ["Those differ slightly, which adds to the error of any difference between the runs, and can by itself fail a check.", "Spin–orbit coupling, which is left out, may change this gap.", "An atomic sphere holds only a third to three quarters of a 4d or 5d ion's spin.", "Coordinates of k are in the reciprocal axes of the conventional cell.", "The remaining notes are on the crystal's structure and ground state.", "The gap in r²SCAN+U may be too narrow, but a U on Mo or W can also open a gap in a crystal that is really a metal.", "The magnetic orders were compared without spin–orbit coupling, which is strong on W, and can change which is lowest.", "r²SCAN+U can choose the wrong magnetic order, or give one to a crystal that really has none.", "A U can give moments to a compound with one d electron that really has none, as it does the metal SrVO₃, and VO₂, whose ions really pair."], "caution": "Some of these results are doubtful; see the notes after them.", "structure": {"cell": {"a": 9.817, "b": 18.874, "c": 6.346, "beta": 107.18}, "sites": [["W", "4e", 0.0652, 0.1629, 0.3912], ["W", "4e", 0.3861, 0.6273, 0.8165], ["P", "4e", 0.0391, 0.6737, 0.6555], ["P", "4e", 0.2995, 0.5901, 0.2697], ["P", "4e", 0.3081, 0.0346, 0.5132], ["O", "4e", 0.0401, 0.1476, 0.6881], ["O", "4e", 0.0459, 0.1494, 0.0725], ["O", "4e", 0.0734, 0.7475, 0.1736], ["O", "4e", 0.1453, 0.6067, 0.2113], ["O", "4e", 0.1606, 0.0652, 0.4339], ["O", "4e", 0.185, 0.6332, 0.7166], ["O", "4e", 0.2121, 0.2138, 0.4622], ["O", "4e", 0.3224, 0.5076, 0.2387], ["O", "4e", 0.3446, 0.5152, 0.8534], ["O", "4e", 0.3778, 0.6279, 0.1232], ["O", "4e", 0.3819, 0.6038, 0.5124], ["O", "4e", 0.4178, 0.0948, 0.587], ["O", "4e", 0.4233, 0.7141, 0.8144]], "relaxed_in": "r²SCAN+U (U = 3 eV on W)", "starting_structure": "a calculated one from the Materials Project"}, "values": {"band_gap_eV": 1.01, "gap_type": "indirect", "valence_top_at": "Γ", "conduction_bottom_at": "zone-boundary point k = (0.5, 0, −0.5)", "least_direct_gap_eV": 1.18, "least_direct_gap_at": "zone-boundary point k = (0.5, 0, −0.5)", "band_gap_with_spin_orbit_eV": null, "sizes_of_the_largest_moments_within_atomic_spheres_μB": {"W": 0.32}}, "ground_state": {"method": "r²SCAN+U", "program": "dft", "energy_above_hull_meV_per_atom": 4, "band_gap_eV": 1.23, "band_gap_with_spin_orbit_eV": 1.19, "magnetic_order": "antiferromagnetic"}, "notes_on_the_results": {"notes": ["HSE06 can hold up moments and open a false gap in a compound of a 4d or 5d metal that is really a metal, as many ruthenates and molybdates are.", "HSE06 with spin–orbit coupling isn't set up here for magnets. The change that the coupling makes in r²SCAN+U would leave a gap of 0.97 eV, but what it does to this partly filled shell there needn't hold in HSE06."]}, "run_times": {"this_property": ["HSE06 single point with band energies (72 atoms, 6 k-points, bands at 3 k-points, spin-polarised): 2.6 min on 32 vCPUs (AMD EPYC).", "PBEsol+U single point (72 atoms, 6 k-points, spin-polarised): 17 s on 16 vCPUs (AMD EPYC).", "PBEsol+U single point (72 atoms, 6 k-points, spin-polarised): 45 s on 4 vCPUs (AMD EPYC 9R45).", "PBEsol+U search for the lowest filling of the orbitals (72 atoms, 6 k-points, spin-polarised, light settings): 2.2 min on 16 vCPUs (AMD EPYC).", "HSE06 single point with band energies (72 atoms, 6 k-points, bands at 3 k-points, spin-polarised): 26 min on 32 vCPUs (Intel Xeon).", "Together these used 16 vCPU-hours."]}}